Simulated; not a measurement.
{"formula": "Rb2KMn2F7", "space_group": "I4/mmm", "property": "magnetic ground state among collinear orders", "method": {"name": "r²SCAN+U (U = 1.7 eV on Mn)", "program": "dft", "known_error": "On oxides and halides with a U in our tests, it told rightly whether a magnet has a net moment or is an antiferromagnet in 158 of 184, missed measured ordered moments by 0.3 μB on average, and gave an order to 10 of 11 that really have none. Its competing phases and elements may have used any of our builds. Put on one zero, their energies agreed within 0.13 meV per atom in nine of ten, but about one magnetic run in fifty ended in another state."}, "notes": ["The moments are spins alone, and a site's is that within a sphere whose radius is about 0.4 of its atom's shortest bond.", "A label such as F2 counts that element's sites, in the structure's order.", "In our tests on five chlorides and bromides, the gap in r²SCAN with a U was up to 1.5 eV too narrow. We have tested no fluoride, whose gap may be several eV too narrow."], "caution": "Some of these results are doubtful; see the notes after them.", "values": {"magnetic_order": "antiferromagnetic", "kind_of_order_is_decided_in_this_method": true, "net_moment_μB_per_formula_unit": 0.0, "site_moments_μB": {"Mn": [4.24, -4.24], "F2": [0.03, -0.03]}, "list_of_orders": [{"order": "the ground state's order (spins opposed in all of the Mn–Mn pairs at 4.22 Å and half at 7.50 Å)", "energy_meV_per_magnetic_atom": -27}, {"order": "spins opposed in 4/5 of the Mn–Mn pairs at 4.22 Å and half at 7.50 Å", "energy_meV_per_magnetic_atom": -22}, {"order": "spins opposed in 3/5 of the Mn–Mn pairs at 4.22 Å and half at 7.50 Å", "energy_meV_per_magnetic_atom": -16.6}, {"order": "spins opposed in 2/5 of the Mn–Mn pairs at 4.22 Å and half at 7.50 Å", "energy_meV_per_magnetic_atom": -11.4}, {"order": "parallel spins", "energy_meV_per_magnetic_atom": 0}]}, "structure": {"cell": {"a": 4.219, "c": 22.184}, "sites": [["Rb", "4e", 0, 0, 0.1846], ["K", "2a", 0, 0, 0], ["Mn", "4e", 0, 0, 0.4052], ["F", "2b", 0, 0, 0.5], ["F", "4e", 0, 0, 0.3102], ["F", "8g", 0, 0.5, 0.0924]], "relaxed_in": "r²SCAN+U (U = 1.7 eV on Mn)", "starting_structure": "a calculated one from the Alexandria database"}, "ground_state": {"method": "r²SCAN+U", "program": "dft", "energy_above_hull_meV_per_atom": 6}, "notes_on_the_results": {"notes": ["By their coarse meshes of k-points, the list's energies can be several meV off.", "Spins are opposed in all of the Mn–Mn pairs at 4.22 Å and in none at 5.96 Å. The pairs that F bridges at over 140° are Mn–F–Mn at 4.22 Å (177 to 180°), all opposed.", "This is the lowest state found from eight collinear starts. The list's distances and energies, per Mn, are from rougher runs with fewer k-points, on the structure relaxed from parallel spins. With the full k-points, and relaxed only where that promised a gain, this state lies 27 meV per Mn below parallel spins. Relaxing this order promised next to no gain, so its structure is the one to which the parallel start relaxed. The list leaves out further states, from −5.7 up."]}}